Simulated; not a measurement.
{"formula": "VInSn4", "space_group": "P4/mcc", "property": "electric field gradients and quadrupole couplings", "method": {"name": "r²SCAN", "program": "dft", "known_error": "In our tests on 74 crystals, none a known magnet or with a U, 83 quadrupole couplings lay typically 10% from the measured ones, but small ones can be far off, and in four salts with nearly degenerate d orbitals Fe's Mössbauer splittings were mostly 1.6 to 3 times too large."}, "notes": ["The gradients are for atoms at rest. Vzz is the tensor's principal value of largest size. A coupling is the size of eQVzz/h, for the isotope's tabulated quadrupole moment Q (Stone, IAEA, INDC(NDS)-0833, 2021).", "Spin–orbit coupling is left out, which can move the gradients at and beside In and Sn. In our tests it moved some heavy elements' by next to nothing, and Bi's in Bi₂Se₃ by over half.", "The gradients are those of the magnetic state, whose order, uneven filling of the orbitals or slight distortion can give a site a gradient or an asymmetry that the structure's symmetry forbids. Where it makes a site's atoms differ, the largest is given. An NQR line leaves out the hyperfine field of that order, which would split it.", "The remaining notes are on the crystal's structure and ground state.", "r²SCAN puts grey tin, the reference for Sn, about 0.1 eV per atom too far below white tin, the metal (against the real difference in Mehl et al., arXiv:2010.07168). So a metal's formation energy can be about 0.1 eV too high for each Sn atom, as our fit to measured intermetallics also finds, with a wide scatter. That changes its energy above the hull only where elemental Sn is a competing phase.", "r²SCAN can give a metal moments that are too large, or that the real one lacks, and can choose the wrong order."], "caution": "Some of these results are doubtful; see the notes after them.", "values": {"sites": {"V": {"Vzz_1e21_V_per_m2": -3.41, "asymmetry": 0.0, "isotope": "51V", "quadrupole_coupling_size_MHz": 4.29, "highest_NQR_line_MHz": 0.919}, "In": {"Vzz_1e21_V_per_m2": -2.95, "asymmetry": 0.0, "Vzz_axis": "along c (towards a neighbouring In)", "isotope": "115In", "quadrupole_coupling_size_MHz": 55.0, "highest_NQR_line_MHz": 9.17}, "Sn": {"Vzz_1e21_V_per_m2": -18.0, "asymmetry": 0.71}}}, "structure": {"cell": {"a": 7.062, "c": 5.849}, "sites": [["V", "2a", 0, 0, 0.25], ["In", "2c", 0.5, 0.5, 0.25], ["Sn", "8m", 0.1137, 0.3232, 0]], "relaxed_in": "r²SCAN", "starting_structure": "a calculated one from the Alexandria database"}, "ground_state": {"method": "r²SCAN", "program": "dft", "energy_above_hull_meV_per_atom": 114, "magnetic_order": "antiferromagnetic"}, "notes_on_the_results": {"notes": ["At In, a coarser mesh of k-points changes the gradient by 7%.", "By Löwdin's projections, In's p orbital along the axis of Vzz holds 0.63 electrons, and the two across it 0.59 each on average. These counts move charge from anions to cations, so they compare only between sites with like neighbours, and to about 0.03 electron. In our tests an imbalance of under 0.2 electron followed the gradient poorly.", "At V and Sn, a coarser mesh of k-points may change the gradient by up to a quarter, or by 0.04 × 10²¹ V/m² where it is small."]}, "run_times": {"this_property": ["r²SCAN single point with electric field gradients, 2 runs (12 atoms, spin-polarised): 50 s (300 k-points) and 1.7 min (686 k-points) on 16 vCPUs (AMD EPYC).", "r²SCAN single point (12 atoms, 300 k-points, spin-polarised): 54 s on 16 vCPUs (AMD EPYC).", "Together these used 54 vCPU-minutes."]}}